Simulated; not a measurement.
{"formula": "SrYSi4N7", "space_group": "P6_3mc", "property": "elastic stiffness", "method": {"name": "r²SCAN, from the stresses under strains of about 1% with the atoms relaxed, at 0 K", "program": "dft", "known_error": "In our tests of r²SCAN on semiconductors and insulators without moments, the bulk modulus was typically 6% from the measured one (167 crystals), and the shear modulus 4%, mostly too high (57)."}, "notes": ["The constants are the independent ones, in Voigt's notation, with x along a and y in the plane of a and b.", "The first three moduli are a polycrystal's, as Hill's means of Reuss's and Voigt's bounds, and they give the sound speeds and the Debye temperature. The hydrostatic bulk modulus is a single crystal's, in the limit of zero pressure. The minimum conductivity is Cahill's estimate of what vibrations alone would carry in the same solid fully disordered, at high temperature, and isn't the crystal's.", "An elastically stable crystal can still have unstable vibrations.", "The remaining notes are on the crystal's structure and ground state.", "The gap in r²SCAN is typically 20 to 30% too narrow, by our tests."], "values": {"bulk_modulus_GPa": 185, "shear_modulus_GPa": 112, "young_modulus_GPa": 280, "poisson_ratio": 0.25, "elastically_stable": true, "elastic_constants_GPa": {"C11": 331, "C12": 115, "C13": 105, "C33": 349, "C44": 113}, "density_g_per_cm3": 4.18, "hydrostatic_bulk_modulus_GPa": 185, "bulk_modulus_bounds_GPa": [185, 185], "shear_modulus_bounds_GPa": [112, 112], "universal_anisotropy_index": 0.01, "bulk_over_shear_modulus": 1.64, "young_moduli_along_x_y_z_GPa": [276, 276, 299], "linear_compressibilities_along_x_y_z_per_TPa": [1.83, 1.83, 1.76], "longitudinal_sound_speed_km_per_s": 8.95, "transverse_sound_speed_km_per_s": 5.18, "mean_sound_speed_km_per_s": 5.75, "debye_temperature_K": 752, "minimum_lattice_thermal_conductivity_W_per_m_K": 2.1}, "structure": {"cell": {"a": 6.017, "c": 9.812}, "sites": [["Sr", "2b", "1/3", "2/3", 0], ["Y", "2b", "1/3", "2/3", 0.3696], ["Si", "2a", 0, 0, 0.4463], ["Si", "6c", 0.1738, 0.8262, 0.6791], ["N", "2a", 0, 0, 0.2556], ["N", "6c", 0.1527, 0.8473, 0.5065], ["N", "6c", 0.4882, 0.5118, 0.7309]], "relaxed_in": "r²SCAN", "starting_structure": "a calculated one from the Materials Project"}, "ground_state": {"method": "r²SCAN", "program": "dft", "energy_above_hull_meV_per_atom": 0, "magnetic_order": "none"}, "run_times": {"this_property": ["r²SCAN relaxation in a fixed cell for the elastic constants, 5 runs (26 atoms, 75 k-points): from 10 s (1 step) to 23 s (5 steps) on 16 vCPUs (AMD EPYC), summing to 80 s."]}}